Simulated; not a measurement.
{"formula": "AsTe2", "space_group": "Pnma", "property": "relaxed structure and formation energy", "method": {"name": "r²SCAN+rVV10", "program": "dft", "known_error": "On layered crystals in our tests, it missed measured formation enthalpies by 0.08 eV per atom and volumes by 1.9% on average. Its competing phases and elements may have used any of our builds. Put on one zero, their energies agreed within 0.13 meV per atom in nine of ten, but about one magnetic run in fifty ended in another state."}, "notes": ["A learned potential took the relaxation's first steps, and DFT finished it. No distortion of lower symmetry was looked for, except any that an order of spins or orbitals brings, so the crystal may be unstable against one.", "The values with spin–orbit coupling rest on a further run, with no atom moved. All the others leave it out.", "The hull is built from a list of measured and predicted phases of these elements, in the same method. Most of those were relaxed by a learned potential and then loosely by DFT, which in a few left the potential's cell as it was.", "The states at the Fermi level are averaged over about 0.1 eV.", "A label such as Te1 counts that element's sites, in the structure's order.", "The formation energy is relative to grey As and trigonal Te."], "values": {"formation_energy_eV_per_atom": 0.089, "energy_above_hull_meV_per_atom": 95, "cohesive_energy_eV_per_atom": 2.6, "band_gap_eV": 0.0, "states_at_fermi_level_per_eV_per_atom": 0.31, "unenhanced_sommerfeld_coefficient_mJ_per_K2_per_mol_of_atoms": 0.73, "density_g_per_cm3": 6.28, "volume_Å3_per_atom": 29.12, "magnetic_order": "none", "formation_energy_with_spin_orbit_eV_per_atom": 0.091, "band_gap_with_spin_orbit_eV": 0.0, "states_at_fermi_level_with_spin_orbit_per_eV_per_atom": 0.32, "dimensions_of_bonding": 2, "is_polar": false, "nearest_neighbours_Å": {"As–Te": 2.6}, "neighbours": {"As": "5 Te (1 at 2.60, 2 at 2.88 and 2 at 3.01 Å)", "Te1": "3 As (1 at 2.60 and 2 at 2.88 Å)", "Te2": "2 As at 3.01 Å and 2 Te at 3.07 Å"}, "lowest_mixture_of_other_formulas": [{"formula": "As2Te3", "space_group": "C2/m", "share_of_atoms": 0.833, "formation_energy_eV_per_atom": -0.007, "structure_is_from": "the Materials Project"}, {"formula": "Te", "share_of_atoms": 0.167}], "energy_above_that_mixture_meV_per_atom": 95}, "structure": {"cell": {"a": 8.351, "b": 4.165, "c": 10.046}, "sites": [["As", "4c", 0.1619, 0.25, 0.0888], ["Te", "4c", 0.0625, 0.25, 0.8439], ["Te", "4c", 0.127, 0.25, 0.462]], "relaxed_in": "r²SCAN+rVV10", "before_relaxation": {"source": "a calculated one from the Alexandria database", "space_group": "Pnma", "cell": {"a": 8.628, "b": 4.101, "c": 10.234}, "sites": [["As", "4c", 0.1611, 0.25, 0.0872], ["Te", "4c", 0.0622, 0.25, 0.8446], ["Te", "4c", 0.1281, 0.25, 0.461]]}}, "notes_on_the_results": {"notes": ["Through its 3 As, Te1 shares edges with 3 Te, and corners with 6 Te (Te–As–Te 78 to 168°). Through its 2 As, Te2 shares an edge with 1 Te, and corners with 6 Te (Te–As–Te 78 to 168°).", "The strongest bonds, judged by their lengths, form layers, and the shortest contact between those is As–Te at 3.76 Å.", "Another structure of this formula, one built by analogy with a form of AsS₂, in space group P2_1, whose strongest bonds, judged by their lengths, form chains, lies 47 meV per atom below the crystal. That structure has a formation energy of 0.042 eV per atom and 31.0 Å³ per atom, and is listed with 24 atoms in its primitive cell. On its own mesh of k-points, that structure's gap is 0.2 eV in r²SCAN+rVV10 (a full calculation, which looks between those k-points, may find it up to 1 eV narrower, or closed).", "No moments survive from a start with parallel spins."]}, "run_times": {"relaxation_and_ground_state": ["The learned potential PET-MAD, first guess at the structure, which DFT may not use (12 atoms): 21 s on 4 vCPUs (AMD EPYC).", "r²SCAN+rVV10 single point, 2 runs (12 atoms): 22 s (96 k-points, light settings) and 33 s (36 k-points, spin-polarised) on 4 vCPUs (Intel Xeon).", "r²SCAN+rVV10 single point (12 atoms, 96 k-points, spin-polarised, light settings): 10 s on 16 vCPUs (Intel Xeon).", "r²SCAN+rVV10 relaxation, 2 runs (12 atoms): 32 s (120 k-points, 10 steps) and 93 s (280 k-points, 11 steps) on 16 vCPUs (Intel Xeon).", "r²SCAN+rVV10 single point with band energies (12 atoms, 126 k-points, bands at 147 k-points): 18 s on 16 vCPUs (Intel Xeon).", "r²SCAN+rVV10 single point with density of states (12 atoms, 72 k-points, 576-point k-mesh for the density of states): 34 s on 16 vCPUs (Intel Xeon).", "r²SCAN+rVV10+SOC single point with density of states (12 atoms, 72 k-points, 576-point k-mesh for the density of states): 71 s on 16 vCPUs (Intel Xeon).", "Together these used 74 vCPU-minutes."]}}